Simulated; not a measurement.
{"formula": "BaCaSe2", "space_group": "R3m", "property": "effective masses", "method": {"name": "r²SCAN+rVV10 without spin–orbit coupling or phonons, as the bare bands' conductivity masses, averaged over each edge's carriers at 300 K", "program": "The DFT code and BoltzTraP2 26.3.1", "known_error": "In our tests against HSE06 with spin–orbit coupling, r²SCAN's mean masses were 8% off for the electrons of 12 semiconductors and 13% off for the holes of nine, which were mostly too light."}, "notes": ["A carrier's mass is the harmonic mean over directions.", "The distance to the next band is the least at one k-point, among the states within 0.1 eV of the edge.", "Coordinates of k are in the reciprocal axes of the conventional cell.", "The remaining notes are on the crystal's structure and ground state.", "The gap in r²SCAN+rVV10 is typically 20 to 30% too narrow, by our tests."], "values": {"electron_mass_mₑ": 0.6, "electron_masses_by_direction_mₑ": {"in the ab plane": 0.56, "along c": 0.68}, "electron_density_of_states_mass_mₑ": 1.4, "effective_density_of_conduction_states_at_300_K_per_cm3": 4.2e+19, "conduction_bottom_at": "zone-boundary point k = (0, 0.5, 1)", "distance_to_the_next_conduction_band_eV": 1.92, "hole_mass_mₑ": 0.51, "hole_masses_by_direction_mₑ": {"in the ab plane": 1.1, "along c": 0.24}, "hole_density_of_states_mass_mₑ": 0.64, "effective_density_of_valence_states_at_300_K_per_cm3": 1.3e+19, "valence_top_at": "Γ", "distance_to_the_next_valence_band_eV": 0.24}, "structure": {"cell": {"a": 4.322, "c": 22.647}, "sites": [["Ba", "3a", 0, 0, 0], ["Ca", "3a", 0, 0, 0.1694], ["Se", "3a", 0, 0, 0.5757], ["Se", "3a", 0, 0, 0.7608]], "relaxed_in": "r²SCAN+rVV10", "starting_structure": "a calculated one from the Alexandria database"}, "ground_state": {"method": "r²SCAN+rVV10", "program": "dft", "energy_above_hull_meV_per_atom": 101, "magnetic_order": "none"}, "run_times": {"this_property": ["r²SCAN+rVV10 single point with band energies, 6 runs (4 atoms, 81 k-points): from 13 s (bands at 85 k-points) to 47 s (bands at 320 k-points) on 4 vCPUs (Intel Xeon), summing to 3.0 min.", "BoltzTraP2, band interpolation and Boltzmann transport (4 atoms, 4 bands, 559 irreducible k-points): 36 s on 4 vCPUs (AMD EPYC).", "Together these used 14 vCPU-minutes."]}}